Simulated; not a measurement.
{"formula": "In2VTe4", "space_group": "P-3m1", "property": "lattice thermal conductivity", "of": {"temperature_K": 300}, "method": {"name": "the phonons' Boltzmann equation with three-phonon, four-phonon and isotope scattering but none by spins, and wave-like tunnelling between branches, on forces from r²SCAN+rVV10", "program": "The DFT code, phono3py 4.13 and FourPhonon 1.3, with our own scripts for the force constants", "known_error": "In our test of r²SCAN+rVV10 near 300 K on 14 crystals of layers or chains, and none of molecules, it was typically a factor of 1.4 from the measured value, and mostly too high. None of those was a metal or a magnet, or held hydrogen."}, "notes": ["The crystal is taken as perfectly ordered, and any mixing of its elements on one kind of site, as in a solid solution, would usually lower the conductivity, and greatly if their masses differ widely.", "The conductivity is a mean over directions, for the perfect lattice as it is at 0 K, whether or not that survives to this temperature.", "The force constants were fitted to the forces in 56 randomly displaced supercells, with Born charges found by perturbation theory with PBEsol+U, on the crystal as relaxed in that, with a U of 2.4 eV on V.", "Across weak bonds the value is the least sure: in three layered crystals, other random supercells moved it by 11 to 24%, and the ratio of the best direction to the worst by up to 37%.", "The forces are those of the antiferromagnetic state that was calculated, at 0 K. Heat that the spins carry is left out, and so is their scattering of phonons. That scattering would lower the lattice's part, above all where the spins are disordered. In our test at 300 K, MnF₂, MnO and MnTe, and NiO and Fe₂O₃ with a U, came out at 0.7 to 1.4 times their measured conductivities, but Cr₂O₃ at 3.4 times.", "The strongest bonds set the cubic forces' share, which says little of a loosely held atom.", "The carriers' medians are weighted by the heat that each mode carries, and that of the free path needn't be the product of the other two. These medians follow whichever modes still carry the heat, so more scattering can raise them.", "The carriers' speed along a direction is only its part that way, and the figures that name no direction are of the mean.", "Branches are counted from the lowest at each wavevector.", "The phonons' mesh has 1,805 wavevectors, and a listed mode's share of the heat is that of all its equivalent wavevectors together. The modes nearest Γ also stand for the longer waves that the mesh misses, so their shares, and those of the lowest frequencies, depend on the mesh.", "Tunnelling between branches is in the conductivity, and is left out of the shares of the heat and of the medians.", "The grains' walls are taken to scatter every phonon. The values by axis within one grain include tunnelling.", "An element's sites are numbered in the order in which the structure lists them.", "The heat capacity and the diffusivity too are the vibrations' alone.", "Wavevectors q are in the reciprocal axes of the conventional cell.", "The values leave out spin–orbit coupling.", "The remaining notes are on the crystal's structure and ground state.", "Without a U, the gap in r²SCAN+rVV10 of a compound with moments on an open d shell can be several times too narrow.", "r²SCAN+rVV10 can choose the wrong magnetic order, or give one to a crystal that really has none."], "caution": "The crystal's structure or ground state is in some doubt; see the notes after the results.", "values": {"conductivity_W_per_m_K": 5.8, "conductivity_by_axis_W_per_m_K": {"a": 8.1, "b": 8.1, "c": 1.1}, "isotopically_pure_conductivity_W_per_m_K": 5.9, "conductivity_in_100_nm_grains_W_per_m_K": 3.2, "conductivity_by_axis_within_one_100_nm_grain_W_per_m_K": {"a": 4.5, "b": 4.5, "c": 0.57}, "frequency_below_which_heat_is_carried_in_100_nm_grains_cm-1": {"50%": 45, "90%": 79}, "percent_of_heat_by_the_lowest_three_branches_in_100_nm_grains": 49, "lattice_thermal_diffusivity_mm2_per_s": 4.7, "isochoric_heat_capacity_MJ_per_m3_K": 1.22, "heat_carriers": {"median_free_path_nm": 56, "median_speed_km_per_s": 1.6, "median_lifetime_ps": 36, "percent_of_heat_capacity_that_carries_half_the_heat": 2.5}, "heat_carriers_along_the_best_direction": {"median_speed_km_per_s": 1.3, "median_lifetime_ps": 32, "percent_of_heat_capacity_that_carries_half_the_heat": 1.8}, "heat_carriers_along_the_worst_direction": {"median_speed_km_per_s": 0.72, "median_lifetime_ps": 79, "percent_of_heat_capacity_that_carries_half_the_heat": 0.23}, "frequency_below_which_heat_is_carried_cm-1": {"50%": 33, "90%": 68}, "percent_of_heat_by_frequency_cm-1": {"0 to 10": 5, "10 to 20": 21, "20 to 30": 15, "30 to 40": 17, "40 to 50": 17, "50 to 60": 11, "60 to 70": 5, "70 to 80": 3, "80 to 90": 3, "over 90": 3}, "percent_of_heat_by_branch": {"1": 18, "2": 24, "3": 20, "4": 9, "5": 7, "6": 6, "7 to 21": 16}, "modes_that_carry_the_most_heat": [{"branch": 3, "at": "q = (1/19, 0, 0)", "equivalent_wavevectors": 6, "frequency_cm-1": 16, "speed_km_per_s": 3.3, "lifetime_ps": 290, "percent_of_heat": 6.3}, {"branch": 2, "at": "q = (1/19, 0, 0)", "equivalent_wavevectors": 6, "frequency_cm-1": 9, "speed_km_per_s": 1.8, "lifetime_ps": 620, "percent_of_heat": 4.2}, {"branch": 3, "at": "q = (1/19, 0, 1/5)", "equivalent_wavevectors": 6, "frequency_cm-1": 18, "speed_km_per_s": 2.8, "lifetime_ps": 99, "percent_of_heat": 1.4}, {"branch": 3, "at": "q = (1/19, 1/19, 0)", "equivalent_wavevectors": 6, "frequency_cm-1": 26, "speed_km_per_s": 2.8, "lifetime_ps": 110, "percent_of_heat": 1.3}, {"branch": 1, "at": "q = (0, 1/19, 1/5)", "equivalent_wavevectors": 6, "frequency_cm-1": 11, "speed_km_per_s": 1.7, "lifetime_ps": 250, "percent_of_heat": 1.3}, {"branch": 3, "at": "q = (0, 1/19, 1/5)", "equivalent_wavevectors": 6, "frequency_cm-1": 18, "speed_km_per_s": 2.8, "lifetime_ps": 85, "percent_of_heat": 1.2}, {"branch": 2, "at": "q = (1/19, 1/19, 1/5)", "equivalent_wavevectors": 12, "frequency_cm-1": 17, "speed_km_per_s": 1.8, "lifetime_ps": 120, "percent_of_heat": 1.2}, {"branch": 4, "at": "q = (2/19, 0, 0)", "equivalent_wavevectors": 6, "frequency_cm-1": 30, "speed_km_per_s": 3.0, "lifetime_ps": 86, "percent_of_heat": 1.1}], "heat_capacity_weighted_anharmonic_linewidth_percent_of_frequency": 1.1, "cubic_forces_at_classical_thermal_displacements_percent_of_harmonic": 21, "four_phonon_percent_of_heat_carrying_phonons_scattering": 10, "tunnelling_percent_of_conductivity": 1}, "structure": {"cell": {"a": 4.322, "c": 14.255}, "sites": [["In", "2d", "1/3", "2/3", 0.2863], ["V", "1a", 0, 0, 0], ["Te", "2d", "1/3", "2/3", 0.0948], ["Te", "2d", "1/3", "2/3", 0.6187]], "relaxed_in": "r²SCAN+rVV10", "starting_structure": "a calculated one, made by putting other elements into a structure from the Materials Project or the Crystallography Open Database and relaxing it with the learned potential PET-OMat"}, "ground_state": {"method": "r²SCAN+rVV10", "program": "dft", "energy_above_hull_meV_per_atom": 0, "magnetic_order": "antiferromagnetic", "kind_of_order_is_decided_in_this_method": false}, "notes_on_the_results": {"notes": ["The conductivity would be 13% higher without four-phonon scattering, and 10% lower in the relaxation-time approximation.", "Our own correction for the longest sound waves, which phono3py's mesh samples poorly, gives 8% of the conductivity.", "By the fitted force constants, the lowest optical mode at Γ is 25 cm⁻¹, moving the atoms mostly perpendicular to c, with 50% of its kinetic energy on Te (50% on Te2) and 50% on In; and the lowest mode of the waves that double the cell, at A, is 12 cm⁻¹, moving the atoms mostly perpendicular to c, with 69% of its kinetic energy on Te (45% on Te1 and 24% on Te2) and 22% on In. Under 40 cm⁻¹ the fit can be off by tens of cm⁻¹, and can hide a weak instability. A mode can be low because its atoms are heavy, so these shares needn't show which atom is held most loosely.", "A separate calculation of its harmonic spectrum, by frozen waves, found no imaginary mode at its own wavevectors.", "The remaining notes are on the crystal's structure and ground state.", "The magnetic order is undecided, since the lowest states are too close to rank with confidence.", "The gap depends on the order: in r²SCAN+rVV10 and on the same k-points, another state, with a net moment of 3.0 μB per formula unit, has a gap that is 0.20 eV narrower."]}, "run_times": {"this_property": ["Drawing of randomly displaced supercells: 1 s on 4 vCPUs (AMD EPYC).", "r²SCAN+rVV10 single point, 51 runs (spin-polarised): from 72 s (42 atoms, 8 k-points) to 16 min (56 atoms, 6 k-points) on 4 vCPUs, summing to 2.7 h.", "r²SCAN+rVV10 single point, 7 runs (70 atoms, spin-polarised): from 4 s (4 k-points) to 6 s (12 k-points) on one H100 GPU, summing to 35 s.", "r²SCAN+rVV10 single point, 2 runs (70 atoms, spin-polarised): 39 s (6 k-points) and 2.4 min (12 k-points) on 16 vCPUs (AMD EPYC).", "PBEsol+U single point, 5 runs (14 atoms, spin-polarised): from 9 s (27 k-points) to 19 s (200 k-points) on 4 vCPUs, summing to 55 s.", "PBEsol+U search for the lowest filling of the orbitals, 2 runs (14 atoms, 16 k-points, spin-polarised, light settings): 5 to 9 s each on 4 vCPUs (Intel Xeon 6975P-C).", "PBEsol+U relaxation, 2 runs (14 atoms, spin-polarised): 20 s (49 k-points, 8 steps) and 45 s (144 k-points, 2 steps) on 4 vCPUs.", "PBEsol+U single point with band energies, 2 runs (14 atoms, 144 k-points, spin-polarised): 16 s (bands at 3 k-points) and 38 s (bands at 46 k-points) on 4 vCPUs (AMD EPYC 9R45).", "PBEsol+U DFPT permittivity and Born charges with their ground state, 2 runs (14 atoms, spin-polarised): 9.4 min (144 k-points, 432-point k-mesh for the field's response in a reduced basis) and 1.7 h (441 k-points) on 32 vCPUs.", "phono3py and FourPhonon, phonon Boltzmann transport with three-phonon scattering and randomly sampled four-phonon processes, after a fit of force constants to given forces (7 atoms, 1,805 three-phonon q-points): 4.1 min on 16 vCPUs (AMD EPYC).", "Together these used 72 vCPU-hours and 35 s of an H100."]}}